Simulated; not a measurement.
{"formula": "Sc2WO6", "space_group": "P4_2/mnm", "property": "lattice thermal conductivity", "of": {"temperature_K": 600}, "method": {"name": "the phonons' Boltzmann equation with three-phonon, four-phonon and isotope scattering, and wave-like tunnelling between branches, on forces from r²SCAN", "program": "The DFT code, phono3py 4.13 and FourPhonon 1.3, with our own scripts for the force constants", "known_error": "In our test of r²SCAN near 300 K on 7 crystals with such strongly damped phonons, it was typically a factor of 1.4 from the measured value, and mostly too low."}, "notes": ["The crystal is taken as perfectly ordered, and any mixing of its elements on one kind of site, as in a solid solution, would usually lower the conductivity, and greatly if their masses differ widely.", "The conductivity is a mean over directions, for the perfect lattice as it is at 0 K, whether or not that survives to this temperature.", "The force constants were fitted to the forces in 66 randomly displaced supercells, with Born charges found by perturbation theory with r²SCAN.", "The strongest bonds set the cubic forces' share, which says little of a loosely held atom.", "The carriers' medians are weighted by the heat that each mode carries, and that of the free path needn't be the product of the other two. These medians follow whichever modes still carry the heat, so more scattering can raise them.", "Branches are counted from the lowest at each wavevector.", "The phonons' mesh has 405 wavevectors, and a listed mode's share of the heat is that of all its equivalent wavevectors together. The modes nearest Γ also stand for the longer waves that the mesh misses, so their shares, and those of the lowest frequencies, depend on the mesh.", "Tunnelling between branches is in the conductivity, and is left out of the shares of the heat and of the medians.", "The grains' walls are taken to scatter every phonon. The values by axis within one grain have the bulk crystal's tunnelling.", "An element's sites are numbered in the order in which the structure lists them.", "Wavevectors q are in the reciprocal axes of the conventional cell.", "The values leave out spin–orbit coupling.", "The remaining notes are on the crystal's structure and ground state.", "The gap in r²SCAN is typically 20 to 30% too narrow, by our tests.", "With spin–orbit coupling a gap in r²SCAN is usually too narrow, so it needn't be nearer the real one than the gap without."], "caution": "Some of these results are doubtful; see the notes after them.", "values": {"conductivity_W_per_m_K": 4.9, "conductivity_by_axis_W_per_m_K": {"a": 5.0, "b": 5.0, "c": 4.7}, "isotopically_pure_conductivity_W_per_m_K": 4.9, "conductivity_in_100_nm_grains_W_per_m_K": 3.8, "conductivity_by_axis_within_one_100_nm_grain_W_per_m_K": {"a": 4.0, "b": 4.0, "c": 3.5}, "frequency_below_which_heat_is_carried_in_100_nm_grains_cm-1": {"50%": 88, "90%": 274}, "percent_of_heat_by_the_lowest_three_branches_in_100_nm_grains": 55, "lattice_thermal_diffusivity_mm2_per_s": 1.5, "isochoric_heat_capacity_MJ_per_m3_K": 3.25, "heat_carriers": {"median_free_path_nm": 21, "median_speed_km_per_s": 3.4, "median_lifetime_ps": 4.6, "percent_of_heat_capacity_that_carries_half_the_heat": 0.66}, "frequency_below_which_heat_is_carried_cm-1": {"50%": 77, "90%": 244}, "percent_of_heat_by_frequency_cm-1": {"0 to 50": 25, "50 to 100": 43, "100 to 150": 14, "150 to 200": 5, "200 to 250": 4, "250 to 300": 3, "300 to 350": 2, "over 350": 4}, "percent_of_heat_by_branch": {"1": 30, "2": 19, "3": 17, "4": 5, "5": 6, "6": 3, "7 to 54": 20}, "modes_that_carry_the_most_heat": [{"branch": 1, "at": "q = (1/9, 0, 0)", "equivalent_wavevectors": 4, "frequency_cm-1": 30, "speed_km_per_s": 3.7, "lifetime_ps": 48, "percent_of_heat": 6.2}, {"branch": 3, "at": "q = (1/9, 0, 0)", "equivalent_wavevectors": 4, "frequency_cm-1": 51, "speed_km_per_s": 6.3, "lifetime_ps": 12, "percent_of_heat": 4.3}, {"branch": 1, "at": "q = (1/9, 0, 1/5)", "equivalent_wavevectors": 8, "frequency_cm-1": 42, "speed_km_per_s": 3.8, "lifetime_ps": 20, "percent_of_heat": 4.2}, {"branch": 3, "at": "q = (0, 0, 1/5)", "equivalent_wavevectors": 2, "frequency_cm-1": 61, "speed_km_per_s": 8.2, "lifetime_ps": 12, "percent_of_heat": 3.4}, {"branch": 3, "at": "q = (1/9, 0, 1/5)", "equivalent_wavevectors": 8, "frequency_cm-1": 77, "speed_km_per_s": 6.6, "lifetime_ps": 4.8, "percent_of_heat": 3.1}, {"branch": 2, "at": "q = (1/9, 0, 1/5)", "equivalent_wavevectors": 8, "frequency_cm-1": 50, "speed_km_per_s": 4.8, "lifetime_ps": 8.2, "percent_of_heat": 2.9}, {"branch": 2, "at": "q = (0, 0, 1/5)", "equivalent_wavevectors": 2, "frequency_cm-1": 27, "speed_km_per_s": 3.6, "lifetime_ps": 53, "percent_of_heat": 2.8}, {"branch": 1, "at": "q = (0, 0, 1/5)", "equivalent_wavevectors": 2, "frequency_cm-1": 27, "speed_km_per_s": 3.6, "lifetime_ps": 53, "percent_of_heat": 2.8}], "heat_capacity_weighted_anharmonic_linewidth_percent_of_frequency": 5.4, "cubic_forces_at_classical_thermal_displacements_percent_of_harmonic": 21, "four_phonon_percent_of_heat_carrying_phonons_scattering": 13, "tunnelling_percent_of_conductivity": 18}, "structure": {"cell": {"a": 4.755, "c": 9.333}, "sites": [["Sc", "4e", 0, 0, 0.3336], ["W", "2a", 0, 0, 0], ["O", "4f", 0.2875, 0.2875, 0], ["O", "8j", 0.3102, 0.3102, 0.347]], "relaxed_in": "r²SCAN", "starting_structure": "a calculated one from the Alexandria database"}, "ground_state": {"method": "r²SCAN", "program": "dft", "energy_above_hull_meV_per_atom": 9, "magnetic_order": "none"}, "notes_on_the_results": {"notes": ["The conductivity would be 12% higher without four-phonon scattering, and unchanged in the relaxation-time approximation.", "Our own correction for the longest sound waves, which phono3py's mesh samples poorly, gives 13% of the conductivity.", "Tunnelling isn't calculated again for the mean values without four-phonon scattering, with one isotope of each element and in grains, but is held at 0.88 W/(m K).", "By the fitted force constants, the lowest optical mode at Γ is 74 cm⁻¹, moving the atoms mostly perpendicular to c, with 75% of its kinetic energy on W and 22% on Sc; and the lowest mode of the waves that double the cell, at Z, is 59 cm⁻¹, moving the atoms mostly perpendicular to c, with 54% of its kinetic energy on W, 28% on Sc and 18% on O (12% on O2).", "At 600 K its phonons are strongly damped. Heat then also shifts their frequencies, which is left out, and can change the value by a third or more.", "A separate calculation of its harmonic spectrum, by frozen waves, found no imaginary mode at its own wavevectors.", "The remaining notes are on the crystal's structure and ground state.", "The crystal lies 9 meV per atom above another structure of this formula, one built by analogy with a form of Sc₂TeO₆, in space group P321."]}, "run_times": {"this_property": ["Drawing of randomly displaced supercells: 2 s on 4 vCPUs (Intel Xeon).", "r²SCAN single point, 62 runs: from 8 s (54 atoms, 2×2×2 k-mesh) to 29 s (90 atoms, 2×2×2 k-mesh) on 16 vCPUs (AMD EPYC), summing to 15 min.", "r²SCAN single point, 8 runs: from 12 s (54 atoms, 6 k-points) to 24 s (72 atoms, 4 k-points) on 4 vCPUs (AMD EPYC), summing to 2.4 min.", "r²SCAN DFPT permittivity and Born charges with their ground state (18 atoms, 64 k-points, further k-points of its own for the field's response): 13 s on 16 vCPUs (AMD EPYC).", "phono3py and FourPhonon, phonon Boltzmann transport with three-phonon scattering and randomly sampled four-phonon processes, after a fit of force constants to given forces (18 atoms, 405 three-phonon q-points): 3.0 min on 16 vCPUs (AMD EPYC).", "Together these used 5.1 vCPU-hours."]}}